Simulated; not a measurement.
{"formula": "Mn2Ni4GaAl", "space_group": "P4/mmm", "property": "relaxed structure and formation energy", "method": {"name": "r²SCAN", "program": "dft", "known_error": "On magnetic metals in our tests, it missed measured formation enthalpies by 0.08 eV per atom and volumes by 2% on average. Its competing phases and elements may have used one too. Put on one zero, their energies agreed within 0.13 meV per atom in nine of ten, but about one magnetic run in fifty ended in another state."}, "notes": ["A learned potential took the relaxation's first steps, and DFT finished it. No distortion of lower symmetry was looked for, except any that an order of spins or orbitals brings, so the crystal may be unstable against one.", "The hull is built from a list of measured and predicted phases of these elements, in the same method. Most of those were relaxed by a learned potential and then loosely by DFT, which in a few left the potential's cell as it was.", "In our tests the cohesive energies of 22 transition metals missed by 0.4 eV per atom on average, and a compound carries its elements' errors in proportion.", "The states at the Fermi level are averaged over about 0.1 eV.", "A label such as Mn1 counts that element's sites, in the structure's order.", "Our list of phases has no other structure of this formula, so none was compared.", "r²SCAN can give a metal moments that are too large, or that the real one lacks, and can choose the wrong order."], "values": {"formation_energy_eV_per_atom": -0.448, "energy_above_hull_meV_per_atom": 0, "cohesive_energy_eV_per_atom": 4.39, "band_gap_eV": 0.0, "states_at_fermi_level_per_eV_per_atom": 0.38, "unenhanced_sommerfeld_coefficient_mJ_per_K2_per_mol_of_atoms": 0.89, "density_g_per_cm3": 7.64, "volume_Å3_per_atom": 12.0, "magnetic_order": "ferromagnetic", "kind_of_order_is_decided_in_this_method": true, "net_moment_μB_per_formula_unit": 9.64, "dimensions_of_bonding": 3, "is_polar": false, "nearest_neighbours_Å": {"Mn–Ni": 2.5, "Ni–Al": 2.5, "Ni–Ga": 2.51}, "neighbours": {"Mn1": "8 Ni at 2.50 Å and 4 Al at 2.78 Å", "Mn2": "8 Ni at 2.51 Å and 4 Ga at 2.78 Å", "Ni": "4 Mn (2 at 2.50 and 2 at 2.51 Å), 2 Al at 2.50 Å, 2 Ga at 2.51 Å and 4 Ni at 2.78 Å", "Ga": "8 Ni at 2.51 Å and 4 Mn at 2.78 Å", "Al": "8 Ni at 2.50 Å and 4 Mn at 2.78 Å"}, "shortest_distances_of_other_pairs_Å": {"Mn–Mn": 3.93, "Ga–Ga": 3.93, "Al–Al": 3.93}, "lowest_mixture_of_other_formulas": [{"formula": "Ni2MnGa", "space_group": "I4/mmm", "share_of_atoms": 0.5, "formation_energy_eV_per_atom": -0.391, "structure_is_from": "the Materials Project"}, {"formula": "Ni2MnAl", "space_group": "I4/mmm", "share_of_atoms": 0.5, "formation_energy_eV_per_atom": -0.505, "structure_is_by_analogy": true}], "energy_above_that_mixture_meV_per_atom": -1}, "structure": {"cell": {"a": 3.927, "c": 6.223}, "sites": [["Mn", "1a", 0, 0, 0], ["Mn", "1d", 0.5, 0.5, 0.5], ["Ni", "4i", 0, 0.5, 0.2485], ["Ga", "1b", 0, 0, 0.5], ["Al", "1c", 0.5, 0.5, 0]], "relaxed_in": "r²SCAN", "before_relaxation": {"source": "a calculated one from the Open Quantum Materials Database", "space_group": "P4/mmm", "cell": {"a": 4.09, "c": 5.79}, "sites": [["Mn", "1a", 0, 0, 0], ["Mn", "1d", 0.5, 0.5, 0.5], ["Ni", "4i", 0, 0.5, 0.2494], ["Ga", "1b", 0, 0, 0.5], ["Al", "1c", 0.5, 0.5, 0]]}}, "notes_on_the_results": {"notes": ["The formation energy is relative to antiferromagnetic δ-Mn (lower in r²SCAN than its usual form), ferromagnetic fcc Ni, α-Ga and fcc Al."]}, "run_times": {"relaxation_and_ground_state": ["The learned potential PET-OMat, first guess at the structure, which DFT may not use (8 atoms): 10 s on 4 vCPUs (AMD EPYC).", "r²SCAN single point, 15 runs (spin-polarised): from 9 s (8 atoms, 96 k-points) to 61 s (16 atoms, 256 k-points, light settings) on 4 vCPUs (AMD EPYC), summing to 6.2 min.", "r²SCAN single point, 9 runs (spin-polarised): from 11 s (16 atoms, 250 k-points, light settings) to 43 s (32 atoms, 216 k-points, light settings) on 16 vCPUs (AMD EPYC), summing to 2.9 min.", "r²SCAN relaxation, 7 runs (spin-polarised): from 13 s (8 atoms, 384 k-points, 7 steps) to 39 s (16 atoms, 192 k-points, 9 steps) on 16 vCPUs (AMD EPYC), summing to 2.7 min.", "r²SCAN single point (8 atoms, 490 k-points, spin-polarised, light settings): 40 s on 4 vCPUs (AMD EPYC).", "r²SCAN single point with band energies (8 atoms, 968 k-points, bands at 209 k-points, spin-polarised): 16 s on 16 vCPUs (AMD EPYC).", "Together these used 2.0 vCPU-hours."]}}